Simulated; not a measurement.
{"formula": "Ba8AgAu2P", "space_group": "P2/m", "property": "electric field gradients and quadrupole couplings", "method": {"name": "r²SCAN", "program": "dft", "known_error": "These runs use the DFT code's usual PAW data, as the ground state did."}, "notes": ["The gradients are for atoms at rest. Vzz is the tensor's principal value of largest size. A coupling is the size of eQVzz/h, for the isotope's tabulated quadrupole moment Q (Stone, IAEA, INDC(NDS)-0833, 2021). A site's number counts its element's sites in the structure's order.", "Spin–orbit coupling is left out, which can move the gradients at and beside Au. In our tests it moved some heavy elements' by next to nothing, and Bi's in Bi₂Se₃ by over half.", "At Ba1, Ba2, Ba3, Ag and P, a coarser mesh of k-points may change the gradient by up to a quarter, or by 0.04 × 10²¹ V/m² where it is small.", "The gradients are those of the magnetic state, whose order, uneven filling of the orbitals or slight distortion can give a site a gradient or an asymmetry that the structure's symmetry forbids. Where it makes a site's atoms differ, the largest is given. An NQR line leaves out the hyperfine field of that order, which would split it."], "caution": "The crystal's structure or ground state is in some doubt; see the notes after the results.", "structure": {"cell": {"a": 7.737, "b": 9.569, "c": 7.96, "beta": 90.68}, "sites": [["Ba", "2m", 0.2806, 0, 0.3296], ["Ba", "2n", 0.2689, 0.5, 0.306], ["Ba", "4o", 0.2221, 0.262, 0.8203], ["Ag", "1a", 0, 0, 0], ["Au", "2l", 0.5, 0.2565, 0.5], ["P", "1b", 0, 0.5, 0]], "relaxed_in": "r²SCAN", "starting_structure": "a calculated one from the Alexandria database"}, "values": {"sites": {"Ba1": {"Vzz_1e21_V_per_m2": -3.88, "asymmetry": 0.75, "isotope": "137Ba", "quadrupole_coupling_size_MHz": 22.2, "highest_NQR_line_MHz": 12.1}, "Ba2": {"Vzz_1e21_V_per_m2": -15.1, "asymmetry": 0.24, "isotope": "137Ba", "quadrupole_coupling_size_MHz": 86.1, "highest_NQR_line_MHz": 43.5}, "Ba3": {"Vzz_1e21_V_per_m2": -13.1, "asymmetry": 0.5, "isotope": "137Ba", "quadrupole_coupling_size_MHz": 74.9, "highest_NQR_line_MHz": 39.0}, "Ag": {"Vzz_1e21_V_per_m2": 4.77, "asymmetry": 0.25}, "Au": {"Vzz_1e21_V_per_m2": -7.08, "asymmetry": 0.8, "Vzz_axis": "towards a neighbouring Ba", "isotope": "197Au", "quadrupole_coupling_size_MHz": 93.6, "highest_NQR_line_MHz": 51.5}, "P": {"Vzz_1e21_V_per_m2": -0.23, "asymmetry": 0.01}}}, "ground_state": {"method": "r²SCAN", "program": "dft", "energy_above_hull_meV_per_atom": 35, "magnetic_order": "ferromagnetic", "kind_of_order_is_decided_in_this_method": false}, "notes_on_the_results": {"notes": ["The gradient at Au is less sure than the known error says. Those of linear gold(I) were 11 to 38% too small, and those of square-planar gold(III) up to 1.9 mm/s off, most of all where the measured one is near zero.", "The remaining notes are on the crystal's structure and ground state.", "The magnetic order is undecided, since no order with opposed spins was tried. DFT often gives a metal weak moments that the real one lacks, so this one's may not be real."]}, "run_times": {"this_property": ["r²SCAN single point with electric field gradients (12 atoms, 336 k-points, spin-polarised): 19 min on 16 vCPUs (Intel Xeon).", "r²SCAN single point with electric field gradients on a coarser k-mesh as a check (12 atoms, 150 k-points, spin-polarised): 3.0 min on 16 vCPUs (Intel Xeon).", "Together these used 5.9 vCPU-hours."]}}